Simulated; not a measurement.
{"material": "Tl(0001) on SiO₂(001) (α-cristobalite structure)", "family": "metal films on oxides and halides", "design": {"metal": "Tl(0001)", "substrate": "cristobalite-SiO2(001)"}, "interface": "Tl(0001) on SiO₂(001) (α-cristobalite structure)", "metal_structure": "hcp", "model": "A clean film on a clean face, at 0 K. It is strained to a common cell with at least six of its atoms to a layer, and never to a smaller one or a multiple of that, even where the two lattices match, so it usually meets the face at many different sites. The work of adhesion is the work to part them, or twice the metal's surface energy if that is less. The contact angle follows from it by the Young–Dupré equation.", "method": "r²SCAN+rVV10 with PAW at 450 eV, in the DFT code. The learned potential PET-MAD searched for the face's reconstruction and the film's placing, and DFT relaxed the lowest that it found, with the ceramic's lower half held and the film's outer layers rigid. There is no dipole correction. The ceramic's surface energy is that of the lowest reconstruction that PET-MAD found in short searches of the face's smallest cell and of larger ones, by r²SCAN+rVV10, with its own PAW datasets and a smooth cutoff centred on 540 eV. It was relaxed on the slab's top, and the underside's share was taken off, so that the value is for a slab with it on both faces. A longer search might lower it. Each material's crystal, the ceramic's surface energy, the metal's and an insulator's band edges were calculated once beforehand, and aren't among this design's timed runs. The crystals and edges are from the DFT code, and a surface energy whose method isn't given above is from the DFT code.", "check_against_measurements": {"summary": "The work of adhesion was compared with published wetting, mostly read at second hand (Harding 1970, Ogino 1973, Li 1992, Gladkikh 2015, and others). Nearly all is of liquid drops, whose works were divided by 0.78, the median ratio of the liquids' measured tensions to the calculated surface energies. On 46 pairs, changes were 0.73 J/m² off, against 0.84 for predicting none, but changes of substrate alone were no better than predicting none, and Fe, Co and Ni on silica came out about 1 J/m² too low. So the least change is supported only for a change of metal. A single contact angle, fitted to all pairs, does better, at 0.60. Pairs that reacted in the laboratory were left out, though some are allowed here, such as Ti on MgO. The angle was not scored, and the height and the barrier are unchecked. Three pairs that were found later, on Y₂O₃ and BaTiO₃, were missed by 0.4 to 0.6 J/m², and leave those figures nearly as they are. Only 16 of the listed crystals were compared, so the rest are unchecked, as are films of Sb, Bi and compounds.", "properties": {"work of adhesion": {"bar": "missed, with an error in a change of 0.73 J/m² where at most 0.45 was allowed, and 73% of signs right where 80% were needed", "least_change_taken_as_resolved": "0.8 J/m²"}}, "failed": {"a work of adhesion's change between two substrates": "an error in a change of 0.68 J/m², against a bar of 0.45 and 0.60 for predicting no change"}}, "caution": "Some of these results are doubtful; see the notes after them.", "work_of_adhesion_J_per_m2": null, "work_to_part_J_per_m2": null, "work_to_part_before_sides_relax_J_per_m2": null, "work_to_part_by_PET_MAD_J_per_m2": null, "given_back_as_sides_relax_J_per_m2": null, "contact_angle_degrees": null, "metal_surface_energy_J_per_m2": 0.47, "ceramic_surface_energy_mean_of_both_faces_J_per_m2": 0.92, "first_layer_above_highest_ceramic_atom_angstrom": 1.26, "first_layer_to_nearest_ceramic_atom": {"Tl–O": {"least_angstrom": 2.43, "mean_angstrom": 2.85, "film_atoms": 12, "film_atoms_near_the_least": 7, "near_means_within_angstrom": 0.35}, "Tl–Si": {"least_angstrom": 2.69, "mean_angstrom": 3.46, "film_atoms": 12, "film_atoms_near_the_least": 3, "near_means_within_angstrom": 0.35}}, "in_the_top_angstrom_of_a_cell_of_the_bare_face": "2 O and 1 Si, for the reconstruction under the film", "area_angstrom2": 119.9, "film_principal_strains": [-0.0076, -0.045], "angle_as_laid_between_film_shortest_in_plane_bond_and_face_shortest_repeat_degrees": 14.0, "k_mesh": [4, 2, 1], "electron_barrier_with_HSE06_edges_eV": 3.07, "ceramic_HSE06_gap_on_its_mesh_eV": 7.63, "barrier_range_over_the_middle_atoms_eV": 0.46, "barrier_definition": "The bulk's HSE06 conduction edge, lined up on the electrostatic potential at the slab's middle atoms, less the slab's r²SCAN+rVV10 Fermi level. The range is the span of those atoms' line-ups. That span is between single sites of a thin, relaxed slab, and isn't the mean's error. In 173 test designs the innermost atoms alone moved the mean by at most about 0.25 eV.", "bulk_HSE06_and_r2SCAN_edges_seconds_on_16_CPUs": 22, "crystals": ["SiO₂ is indexed in P41212, with a = 4.897 Å, c = 6.746 Å, as DFT relaxed it. It started from the Crystallography Open Database's entry 9009686, which PET-MAD relaxed first."], "structure_relaxed_by_PET_MAD": {"cell_angstrom": [[4.897, 4.897, 0.0], [-9.794, 14.691, 0.0], [0.0, 0.0, 34.746]], "elements": ["O", "O", "O", "O", "O", "Si", "Si", "Si", "Si", "Si", "O", "O", "O", "O", "O", "O", "O", "O", "O", "O", "Si", "Si", "Si", "Si", "Si", "O", "O", "O", "O", "O", "O", "O", "O", "O", "O", "Si", "Si", "Si", "Si", "Si", "O", "O", "O", "O", "O", "O", "O", "O", "O", "O", "Si", "Si", "Si", "Si", "Si", "O", "O", "O", "O", "O", "O", "O", "O", "O", "O", "Si", "Si", "Si", "Si", "Si", "O", "O", "O", "O", "O", "O", "O", "O", "O", "O", "Si", "Si", "Si", "Si", "Si", "O", "O", "O", "O", "O", "O", "O", "O", "O", "O", "Si", "Si", "Si", "Si", "Si", "O", "O", "O", "O", "O", "O", "O", "O", "O", "O", "Si", "Si", "Si", "Si", "Si", "O", "O", "O", "O", "O", "Tl", "Tl", "Tl", "Tl", "Tl", "Tl", "Tl", "Tl", "Tl", "Tl", "Tl", "Tl", "Tl", "Tl", "Tl", "Tl", "Tl", "Tl", "Tl", "Tl", "Tl", "Tl", "Tl", "Tl", "Tl", "Tl", "Tl", "Tl", "Tl", "Tl", "Tl", "Tl", "Tl", "Tl", "Tl", "Tl", "Tl", "Tl", "Tl", "Tl", "Tl", "Tl", "Tl", "Tl", "Tl", "Tl", "Tl", "Tl"], "positions_angstrom": [[-3.75, 11.396, 5.5], [-3.75, 16.293, 5.5], [1.147, 1.602, 5.5], [1.147, 6.499, 5.5], [-3.75, 6.499, 5.5], [-3.356, 12.68, 6.191], [-8.253, 12.68, 6.191], [1.541, 2.886, 6.191], [1.541, 7.783, 6.191], [-3.356, 7.783, 6.191], [-1.885, 13.304, 6.319], [-6.782, 13.304, 6.319], [3.012, 3.51, 6.319], [-1.885, 3.51, 6.319], [-1.885, 8.407, 6.319], [-4.295, 13.57, 7.143], [-4.295, 18.467, 7.143], [0.602, 3.776, 7.143], [0.602, 8.673, 7.143], [-4.295, 8.673, 7.143], [-5.844, 8.866, 7.555], [-5.844, 13.763, 7.555], [3.949, 3.969, 7.555], [-0.948, 3.969, 7.555], [-0.948, 8.866, 7.555], [-1.179, 10.399, 7.981], [-6.076, 10.399, 7.981], [-6.076, 15.296, 7.981], [3.718, 5.502, 7.981], [-1.179, 5.502, 7.981], [-1.294, 12.852, 8.854], [-6.191, 12.852, 8.854], [-6.191, 17.749, 8.854], [-1.294, 3.058, 8.854], [-1.294, 7.955, 8.854], [-1.528, 11.31, 9.265], [-6.425, 11.31, 9.265], [-6.425, 16.206, 9.265], [3.369, 6.412, 9.265], [-1.528, 6.412, 9.265], [-3.078, 11.106, 9.672], [-3.078, 16.003, 9.672], [-7.975, 16.003, 9.672], [1.819, 6.21, 9.672], [-3.078, 6.21, 9.672], [-0.628, 10.931, 10.552], [-5.525, 10.931, 10.552], [-5.525, 15.828, 10.552], [-0.628, 1.137, 10.552], [-0.628, 6.034, 10.552], [-3.978, 10.715, 10.955], [-3.978, 15.612, 10.955], [0.919, 0.921, 10.955], [0.919, 5.818, 10.955], [0.919, 10.715, 10.955], [-3.75, 14.066, 11.356], [-8.647, 14.066, 11.356], [1.147, 4.272, 11.356], [1.147, 9.169, 11.356], [-3.75, 9.169, 11.356], [-3.579, 11.618, 12.235], [-3.591, 16.519, 12.24], [1.29, 1.823, 12.25], [1.324, 6.732, 12.233], [-3.676, 6.704, 12.264], [-3.368, 13.163, 12.641], [-8.3, 13.169, 12.662], [1.505, 3.376, 12.637], [1.5, 8.278, 12.671], [-3.421, 8.248, 12.633], [-1.844, 13.422, 13.111], [-6.781, 13.427, 13.15], [3.048, 3.656, 13.012], [-1.898, 3.66, 13.216], [-1.858, 8.388, 12.985], [-4.286, 13.499, 13.921], [-4.339, 18.389, 13.946], [0.608, 3.769, 13.916], [0.54, 8.589, 13.942], [-4.29, 8.655, 13.938], [-5.824, 8.826, 14.405], [-5.8, 13.747, 14.39], [-5.881, 18.654, 14.332], [-0.897, 3.978, 14.447], [-1.018, 8.801, 14.285], [-1.299, 10.362, 14.602], [-6.053, 10.328, 14.948], [-5.918, 15.283, 14.864], [3.755, 5.488, 14.834], [-1.068, 5.487, 14.99], [-1.265, 12.739, 15.648], [-6.12, 12.835, 15.685], [-6.405, 17.733, 15.549], [-1.125, 3.027, 15.734], [-1.475, 7.96, 15.59], [-1.56, 11.186, 15.956], [-6.384, 11.322, 16.167], [-6.438, 16.213, 16.067], [3.464, 6.395, 16.13], [-1.504, 6.464, 16.198], [-3.095, 11.021, 16.458], [-3.024, 16.078, 16.627], [-7.925, 15.771, 16.489], [1.922, 6.29, 16.581], [-2.968, 6.061, 16.734], [-0.629, 10.616, 17.144], [-5.478, 11.012, 17.49], [-5.5, 16.153, 17.403], [-0.533, 1.06, 17.427], [-0.505, 6.43, 17.481], [-3.924, 10.597, 17.794], [-4.022, 16.811, 17.676], [-8.831, 15.096, 17.669], [1.012, 6.981, 17.735], [0.851, 10.207, 17.683], [-3.602, 16.586, 19.205], [-8.956, 13.507, 17.341], [1.526, 6.596, 19.206], [1.045, 8.603, 17.539], [-3.751, 9.15, 18.401], [-0.656, 14.248, 20.721], [0.38, 11.253, 20.133], [-8.987, 22.806, 21.049], [-5.865, 21.608, 20.116], [-4.969, 18.333, 20.811], [-4.209, 14.867, 20.847], [2.046, 17.03, 19.815], [2.58, 13.701, 20.288], [-6.38, 25.124, 20.705], [-3.339, 23.99, 20.596], [-2.344, 20.711, 19.899], [-1.515, 17.338, 20.221], [0.048, 16.591, 23.526], [0.841, 13.377, 23.626], [-8.31, 24.817, 23.696], [-5.058, 23.887, 23.664], [-4.147, 20.639, 23.494], [-3.27, 17.276, 23.528], [-2.464, 14.093, 23.767], [3.278, 15.882, 22.858], [-5.822, 27.203, 23.787], [-7.385, 21.349, 23.566], [-1.737, 23.042, 23.75], [-0.982, 19.816, 23.675], [-0.705, 14.793, 26.488], [0.111, 11.528, 26.488], [-8.867, 22.954, 26.488], [-5.602, 22.138, 26.488], [-4.786, 18.874, 26.488], [-3.97, 15.609, 26.488], [1.743, 17.241, 26.488], [2.559, 13.977, 26.488], [-6.418, 25.403, 26.488], [-3.154, 24.587, 26.488], [-2.338, 21.322, 26.488], [-1.521, 18.058, 26.488], [-0.161, 16.697, 29.246], [0.655, 13.433, 29.246], [-8.323, 24.859, 29.246], [-5.058, 24.043, 29.246], [-4.242, 20.778, 29.246], [-3.426, 17.513, 29.246], [-2.61, 14.249, 29.246], [3.104, 15.881, 29.246], [-5.874, 27.307, 29.246], [-7.506, 21.594, 29.246], [-1.793, 23.226, 29.246], [-0.977, 19.962, 29.246]]}, "structure_relaxed_by_DFT": {"cell_angstrom": [[4.897, 4.897, 0.0], [-9.794, 14.691, 0.0], [0.0, 0.0, 34.746]], "elements": ["O", "O", "O", "O", "O", "Si", "Si", "Si", "Si", "Si", "O", "O", "O", "O", "O", "O", "O", "O", "O", "O", "Si", "Si", "Si", "Si", "Si", "O", "O", "O", "O", "O", "O", "O", "O", "O", "O", "Si", "Si", "Si", "Si", "Si", "O", "O", "O", "O", "O", "O", "O", "O", "O", "O", "Si", "Si", "Si", "Si", "Si", "O", "O", "O", "O", "O", "O", "O", "O", "O", "O", "Si", "Si", "Si", "Si", "Si", "O", "O", "O", "O", "O", "O", "O", "O", "O", "O", "Si", "Si", "Si", "Si", "Si", "O", "O", "O", "O", "O", "O", "O", "O", "O", "O", "Si", "Si", "Si", "Si", "Si", "O", "O", "O", "O", "O", "O", "O", "O", "O", "O", "Si", "Si", "Si", "Si", "Si", "O", "O", "O", "O", "O", "Tl", "Tl", "Tl", "Tl", "Tl", "Tl", "Tl", "Tl", "Tl", "Tl", "Tl", "Tl", "Tl", "Tl", "Tl", "Tl", "Tl", "Tl", "Tl", "Tl", "Tl", "Tl", "Tl", "Tl", "Tl", "Tl", "Tl", "Tl", "Tl", "Tl", "Tl", "Tl", "Tl", "Tl", "Tl", "Tl", "Tl", "Tl", "Tl", "Tl", "Tl", "Tl", "Tl", "Tl", "Tl", "Tl", "Tl", "Tl"], "positions_angstrom": [[-3.75, 11.396, 5.5], [-3.75, 16.293, 5.5], [1.147, 1.602, 5.5], [1.147, 6.499, 5.5], [-3.75, 6.499, 5.5], [-3.356, 12.68, 6.191], [-8.253, 12.68, 6.191], [1.541, 2.886, 6.191], [1.541, 7.783, 6.191], [-3.356, 7.783, 6.191], [-1.885, 13.304, 6.319], [-6.782, 13.304, 6.319], [3.012, 3.51, 6.319], [-1.885, 3.51, 6.319], [-1.885, 8.407, 6.319], [-4.295, 13.57, 7.143], [-4.295, 18.467, 7.143], [0.602, 3.776, 7.143], [0.602, 8.673, 7.143], [-4.295, 8.673, 7.143], [-5.844, 8.866, 7.555], [-5.844, 13.763, 7.555], [3.949, 3.969, 7.555], [-0.948, 3.969, 7.555], [-0.948, 8.866, 7.555], [-1.179, 10.399, 7.981], [-6.076, 10.399, 7.981], [-6.076, 15.296, 7.981], [3.718, 5.502, 7.981], [-1.179, 5.502, 7.981], [-1.294, 12.852, 8.854], [-6.191, 12.852, 8.854], [-6.191, 17.749, 8.854], [-1.294, 3.058, 8.854], [-1.294, 7.955, 8.854], [-1.528, 11.31, 9.265], [-6.425, 11.31, 9.265], [-6.425, 16.206, 9.265], [3.369, 6.412, 9.265], [-1.528, 6.412, 9.265], [-3.078, 11.106, 9.672], [-3.078, 16.003, 9.672], [-7.975, 16.003, 9.672], [1.819, 6.21, 9.672], [-3.078, 6.21, 9.672], [-0.628, 10.931, 10.552], [-5.525, 10.931, 10.552], [-5.525, 15.828, 10.552], [-0.628, 1.137, 10.552], [-0.628, 6.034, 10.552], [-3.978, 10.715, 10.955], [-3.978, 15.612, 10.955], [0.919, 0.921, 10.955], [0.919, 5.818, 10.955], [0.919, 10.715, 10.955], [-3.75, 14.066, 11.356], [-8.647, 14.066, 11.356], [1.147, 4.272, 11.356], [1.147, 9.169, 11.356], [-3.75, 9.169, 11.356], [-3.58, 11.623, 12.227], [-3.587, 16.523, 12.23], [1.297, 1.828, 12.239], [1.329, 6.734, 12.223], [-3.668, 6.711, 12.254], [-3.368, 13.168, 12.651], [-8.295, 13.17, 12.67], [1.517, 3.378, 12.641], [1.508, 8.277, 12.676], [-3.418, 8.254, 12.644], [-1.839, 13.425, 13.095], [-6.771, 13.43, 13.132], [3.064, 3.654, 12.994], [-1.882, 3.654, 13.194], [-1.852, 8.402, 12.976], [-4.29, 13.515, 13.92], [-4.337, 18.392, 13.944], [0.619, 3.777, 13.91], [0.544, 8.581, 13.938], [-4.294, 8.663, 13.937], [-5.834, 8.836, 14.408], [-5.809, 13.76, 14.394], [-5.883, 18.659, 14.333], [-0.89, 3.986, 14.44], [-1.014, 8.807, 14.288], [-1.266, 10.371, 14.596], [-6.073, 10.342, 14.927], [-5.945, 15.298, 14.848], [3.748, 5.5, 14.804], [-1.07, 5.504, 14.943], [-1.291, 12.744, 15.635], [-6.138, 12.842, 15.674], [-6.429, 17.74, 15.536], [-1.119, 3.036, 15.72], [-1.498, 7.962, 15.575], [-1.57, 11.186, 15.956], [-6.392, 11.325, 16.168], [-6.456, 16.221, 16.072], [3.452, 6.4, 16.113], [-1.522, 6.457, 16.173], [-3.109, 10.984, 16.412], [-3.029, 16.074, 16.63], [-7.94, 15.788, 16.501], [1.898, 6.314, 16.522], [-2.989, 6.033, 16.677], [-0.642, 10.65, 17.159], [-5.472, 11.02, 17.467], [-5.5, 16.152, 17.385], [-0.556, 1.054, 17.402], [-0.518, 6.411, 17.445], [-3.916, 10.617, 17.791], [-4.03, 16.822, 17.673], [-8.85, 15.089, 17.68], [0.996, 6.977, 17.707], [0.844, 10.212, 17.684], [-3.637, 16.628, 19.21], [-8.973, 13.506, 17.285], [1.53, 6.574, 19.159], [0.995, 8.6, 17.509], [-3.794, 9.15, 18.384], [-0.606, 14.242, 20.575], [0.528, 11.261, 20.143], [-8.888, 22.807, 21.054], [-5.866, 21.642, 20.179], [-4.935, 18.393, 20.847], [-4.192, 14.849, 20.828], [2.046, 17.025, 19.784], [2.69, 13.703, 20.198], [-6.296, 25.168, 20.941], [-3.315, 23.959, 20.559], [-2.454, 20.701, 20.014], [-1.631, 17.392, 20.486], [0.057, 16.623, 23.46], [0.808, 13.397, 23.517], [-8.354, 24.857, 23.658], [-5.045, 23.864, 23.624], [-4.087, 20.695, 23.308], [-3.286, 17.291, 23.538], [-2.405, 14.087, 23.655], [3.266, 15.918, 22.721], [-5.877, 27.26, 23.701], [-7.382, 21.375, 23.505], [-1.713, 23.08, 23.686], [-0.947, 19.821, 23.63], [-0.702, 14.78, 26.356], [0.114, 11.516, 26.356], [-8.864, 22.942, 26.356], [-5.599, 22.126, 26.356], [-4.783, 18.861, 26.356], [-3.967, 15.597, 26.356], [1.746, 17.229, 26.356], [2.563, 13.964, 26.356], [-6.415, 25.39, 26.356], [-3.15, 24.574, 26.356], [-2.334, 21.31, 26.356], [-1.518, 18.045, 26.356], [-0.158, 16.685, 29.115], [0.658, 13.42, 29.115], [-8.319, 24.846, 29.115], [-5.055, 24.03, 29.115], [-4.239, 20.766, 29.115], [-3.422, 17.501, 29.115], [-2.606, 14.236, 29.115], [3.107, 15.869, 29.115], [-5.871, 27.295, 29.115], [-7.503, 21.582, 29.115], [-1.79, 23.214, 29.115], [-0.974, 19.95, 29.115]]}, "notes_on_the_results": {"warnings": ["The film wasn't laid on the reconstruction whose surface energy is given, but on a costlier one. On the lower one its height, its structure and any barrier could differ a good deal."], "why_null": "Values of work_of_adhesion_J_per_m2, work_to_part_J_per_m2, work_to_part_before_sides_relax_J_per_m2, work_to_part_by_PET_MAD_J_per_m2, given_back_as_sides_relax_J_per_m2 and contact_angle_degrees that aren't known to be sound are left out."}, "run_times": ["search of a film's placings with PET-MAD (168 atoms): 337 s on 16 vCPUs (AMD EPYC).", "r²SCAN+rVV10 relaxation of a slab, 5 runs (48 to 168 atoms): 57 to 1,089 s each on 16 vCPUs (AMD EPYC, Intel Xeon).", "r²SCAN+rVV10 levels of a slab (168 atoms): 156 s on 16 vCPUs (Intel Xeon)."]}